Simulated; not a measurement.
{"formula": "Ni4Pd3Pt2", "space_group": "C2/m", "property": "magnetocrystalline anisotropy and orbital moments", "method": {"name": "r²SCAN with spin–orbit coupling, in the projected form, by second variation, summed by tetrahedra, without the spins' canting", "program": "dft", "known_error": "On 20 ferromagnetic metals in our tests, given their measured structures and orders, it had the measured easy direction for 16 and the anisotropy constant within a factor of two for 10, but another order can reverse its sign. r²SCAN has no unique form for spins that can tilt. On 60 random magnets with small cells, in the DFT code but with smearing, older PAW data and coarser k-meshes, the spin–orbit part in its multicollinear form, which we trust less, differed from the projected form's by a median of 21%, and had the other sign for 6."}, "notes": ["The anisotropy field is 2K/M, the magnetic hardness is √(K/μ₀M²), and the bound on the energy product is for a coercivity as large as that field.", "With so heavy an element, second variation can be a third off a self-consistent result.", "The anisotropy is for 0 K, and includes the dipolar energy. We haven't tested the orbital moments against measurements.", "An element's sites are numbered as they come in the structure.", "The remaining notes are on the crystal's structure and ground state.", "r²SCAN can give a metal moments that are too large, or that the real one lacks, and can choose the wrong order."], "structure": {"cell": {"a": 8.191, "b": 3.83, "c": 7.932, "beta": 105.36}, "sites": [["Ni", "4i", 0.0004, 0, 0.6682], ["Ni", "4i", 0.3364, 0, 0.1122], ["Pd", "2a", 0, 0, 0], ["Pd", "4i", 0.3343, 0, 0.4371], ["Pt", "4i", 0.3287, 0, 0.7842]], "relaxed_in": "r²SCAN", "starting_structure": "a calculated one from the Alexandria database"}, "values": {"anisotropy_constant_MJ_per_m3": 0.75, "anisotropy_energy_meV_per_magnetic_atom": 0.14, "easy_axis": "[1 0 0.08]", "hard_axis": "b", "direction_is_clear_of_the_k_point_error": true, "anisotropy_field_T": 3.5, "magnetic_hardness_parameter": 1.78, "bound_on_the_energy_product_kJ_per_m3": 59, "spin_magnetisation_T": 0.54, "orbital_moments_μB": {"spins along [1 0 0.08]": {"Ni1": 0.073, "Ni2": 0.05, "Pd1": 0.0, "Pd2": 0.009, "Pt": 0.129}, "spins along [0.18 0 1]": {"Ni1": 0.051, "Ni2": 0.046, "Pd1": 0.006, "Pd2": 0.022, "Pt": 0.128}}}, "ground_state": {"method": "r²SCAN", "program": "dft", "energy_above_hull_meV_per_atom": 31, "magnetic_order": "ferromagnetic"}, "notes_on_the_results": {"notes": ["Spin–orbit coupling is added to the collinear state by second variation. In r²SCAN the spin moments within atomic spheres are Ni1 1.06, Ni2 1.08, Pd1 0.32, Pd2 0.29, Pt 0.39 μB. The magnetic atoms are taken to be those of Ni1 and Ni2.", "The easiest direction is [1 0 0.08]. Spins along [0.18 0 1] cost 0.140 meV per magnetic atom more, and along b, the hardest, 0.345. The barrier between the first two is K = 0.75 MJ/m³, to within about 0.22 from the k-points and how they are summed.", "In meV per magnetic atom, the energy along [0.18 0 1] less that along [1 0 0.08] is made of +0.060 from spin–orbit coupling in second variation with smearing, +0.081 from removing the smearing and −0.001 from the dipolar fields between the atoms (without a sample's shape). Half the change in each element's spin–orbit energy is Ni +0.005, Pd +0.071, Pt −0.064. That splits what two elements cause together equally between them, and would add up to the first part if second order were exact. Here the shares add up to +0.012, which is far from it, so they are at best a rough guide to which element causes the anisotropy.", "Orbital moments are means over a site's atoms, projected on orthogonalised (Löwdin) atomic orbitals, in second variation, and positive where parallel to the atom's spin.", "The dipolar part is summed over the spin density of the run without spin–orbit coupling. It leaves out each atom's field on itself, taking an atom to be all the points that lie nearest to it.", "In its projected form, r²SCAN sees the spin density only along the direction that is being tested, so a tilt of the spins away from that direction has no exchange field. Symmetry lets the spins cant when they lie along some of these directions. The projected form leaves out the energy of that canting, which can exceed the whole anisotropy, and reverse its sign.", "The finest k-mesh has 8,100 points. The directions' energies are summed on it by tetrahedra, which have no smearing but converge more slowly with the k-mesh. The density, the spin and orbital moments and the elements' shares have a Gaussian smearing of 0.1 eV. The PAW data and the cutoff, of 627 eV, are the defaults of the DFT code."]}, "run_times": {"this_property": ["r²SCAN single point (9 atoms, 300 k-points, spin-polarised): 30 s on 8 vCPUs (Intel Xeon).", "NumPy and SciPy, dipolar sum over the spin density: 3 s on 8 vCPUs (Intel Xeon).", "r²SCAN single point with force-theorem magnetic anisotropy, continued from the converged state, 3 runs (9 atoms, 300 k-points, spin-polarised): from 78 s to 12 min (8,100-point k-mesh for the non-self-consistent bands) on 8 vCPUs (Intel Xeon), summing to 18 min.", "Together these used 2.5 vCPU-hours."]}}